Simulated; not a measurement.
{"film": "amorphous In–Ga–Zn oxide (In:Ga:Zn = 2:1:3)", "defect": "an added H₂ molecule", "series": "H₂ molecules in amorphous In–Ga–Zn oxide (In:Ga:Zn = 2:1:3), from site to site", "method": "Plane-wave PAW DFT in our DFT code, at the one k-point (¼, ¼, ¼) and at the film's own fixed lattice. r²SCAN found the structures, with the middle of a smooth cutoff at 330 eV in the searches and then at 540 eV. HSE06, DD-PBE0 and HISS are single points at those structures, at 510 eV. DD-PBE0 has 1/ε∞ = 0.26 of exact exchange, by the film's calculated ε∞, and HISS is a double range-separated hybrid. An even number of electrons was relaxed without spin, and then tested for a lower magnetic state in r²SCAN, but in the hybrids only at saddles with a narrow gap. \"HSE06, relaxed\" is no single point, but has each structure converged again in HSE06. At each charge DFT relaxed starting structures about the site, and for a full shell that stayed there a learned potential proposed more. The lowest form at the site was taken, which needn't be the lowest in the cell. Where hops were searched, it then settled, step by step, into any lower minimum that it reaches with its electrons kept, either over less than 0.2 eV or, if that minimum is no hop away, by a way no higher than its lowest hop. Values are for the settled form unless they say otherwise. Only intact H₂ was searched, and a split pair may lie lower. Its turning is treated as a harmonic vibration, which is crude in a wide void. A formation energy has the Fermi level at the conduction edge, counts O from ½O₂ and H from ½H₂ at rest, and has Kumagai and Oba's correction for a charge's images. A level (q/q′) is the Fermi level at which those charges tie. Levels are counted from the same method's conduction edge in the perfect cell, with its atoms at rest, so a negative one is in the gap and a positive one in the band. That edge is at Γ, from a 2×2×2 mesh. Electrons that spread over more than a quarter of the atoms are the band's, and give no value. Atoms' shares and charges, lengths and harmonic wavenumbers are r²SCAN's. A free energy adds the ideal gas and three modes for each atom that comes or goes, and no other change in the film's vibrations or edges. To see whether the glass itself had relaxed, each full shell's form was undone, with any missing O put back in the best of up to 25 holes. A form one hop away wasn't, and may include such a gain. It's the end of one of the lowest few hops, and others may end lower. In, Ga and Zn count as bonded to O within 2.65, 2.35 and 2.5 Å, and to H within 2.45, 2.2 and 2.25. A bond to O is broken or made if it passes that by 0.15 Å on both sides. Coordinates are in Å from the O, the vacant site, the H or the middle of two H.", "film's_making": "The film is modelled by 7 cubic, periodic and stoichiometric cells of 162 atoms, with no surface and no hydrogen of their own. A learned potential cooled each from a melt, at 10 K/ps from 1,900 to 700 K, at no pressure. 3 more of this film's cells were dropped for beginning to crystallise. r²SCAN relaxed the cells to zero pressure, though a cube keeps a shear stress of about 1 GPa, and aged them: it put a vacancy (neutral, and +2) or a proton at each O, or a hydride beside each metal atom, relaxed, undid that and relaxed again, and kept any form that was over 0.04 eV lower with no O–O or metal–metal bond. A wider search can still find lower ones. A sputtered or ALD film isn't made so, and its structure may differ.", "known_errors": "At 34 sites r²SCAN's search was repeated with twice the effort and another seed. Of their 60 forms, 49 kept their energy within 0.05 eV. Seven came out lower, by up to 0.4 eV (about 30% of r²SCAN's gap), and four higher, by up to 0.75. Forms in five compositions were relaxed again in cells eight times as large, in r²SCAN at the lower cutoff and with no new search. Some bare vacancies then gave their electrons to the band, and fell by 0.4 to 1.5 eV (30% of r²SCAN's gap or more), so the small cell can hold forms that a film wouldn't. They were all three neutral ones whose filled level lay within 0.3 eV of the conduction edge, three of 13 from there to 0.7, and seven of nine at +1 within 0.6, but none of 13 deeper forms. With electrons kept at the defect, 39 levels moved by 0.05 eV (root mean square; 4% of that gap), and 81 formation energies by 0.06, but 20 others, in which more than five atoms move over 0.5 Å, by 0.18 (15%). At the same structures, 16 r²SCAN levels differed in VASP by 0.04 eV, and 40 formation energies by 0.07 (root mean squares; 3 and 5% of the gap). From each method's conduction edge, 29 levels lay on average 0.57 eV higher in r²SCAN than in the RPA with G₀W₀'s edge, and 0.40 higher in HSE06 (19 and 14% of G₀W₀'s gap). DD-PBE0's and HISS's differed from the RPA's by 2 and 5% of it (root mean squares), though their gaps are 17% wider.", "lab_check": "We found no measured energy of H₂ in such a film, so that is unchecked. In crystalline ZnO, r²SCAN's harmonic H–H stretch was 1.4% under the one that measured lines imply.", "cell": {"atoms": "In24 Ga12 Zn36 O90", "side_Å": 12.69, "film's_density_g/cm³": 6.06}, "site": "cell 3, site 130, an O that was chosen beside its cell's widest void", "cell's_gap_eV": {"r²SCAN": 1.1, "HSE06": 2.27, "DD-PBE0": 3.06, "HISS": 3.16, "HSE06, relaxed": 2.33}, "charges": [{"charge": "0", "starting_structures": "33, of which 6 went to another place or bonding", "hydrogen_is": "H₂", "hydrogen": [{"nearest_O_Å": 2.063, "other_H_Å": 0.749, "Bader_charge_e": 0.06}, {"nearest_O_Å": 2.506, "other_H_Å": 0.749, "Bader_charge_e": -0.08}], "from_the_chosen_site_Å": 2.62, "film's_change": {"furthest_move": "O by 0.10 Å"}, "atoms_within_3.5_Å_xyz": "H -0.02 -0.07 0.37; H 0.02 0.07 -0.37; O 0.79 -0.52 2.21; Zn 1.12 -0.73 -2.26; O -2.27 -1.13 0.69; Zn -0.28 2.35 -1.21; In 2.42 -0.58 0.98; O -0.36 -1.89 -1.88; Ga -2.48 0.69 0.97; O -2.00 1.87 -0.31; O 0.70 2.64 0.43; O 0.51 1.15 -2.59; O 2.46 -1.25 -1.00; O -1.43 1.26 2.38; In -2.39 -1.56 -1.42; Ga -0.19 2.55 2.04; Zn 0.17 -2.25 2.51; O 3.18 1.26 0.00", "H's_wavenumbers_cm⁻¹": [4241, 687, 495, 474, 430, 296], "formation_energy_eV": {"r²SCAN": 0.27, "HSE06": 0.39, "DD-PBE0": 0.37, "HISS": 0.3, "HSE06, relaxed": 0.39}, "to_add_for_a_free_energy_eV": {"for its H, against 0.05 bar of H₂": {"100 °C": 0.62, "250 °C": 0.83, "400 °C": 1.04}}}], "note_on_the_runs": "A run of rough relaxations has up to four, with the time of all and the steps of the longest.", "run_times": ["rough r²SCAN relaxations of a search, in our DFT code, 11 runs (162 to 164 atoms): 70 to 1,055 s each on 4 vCPUs (AMD EPYC, Intel Xeon).", "relaxations with a learned potential, and not DFT (164 atoms): 6 s on one shared H100.", "r²SCAN relaxation and single point, in our DFT code, 2 runs (162 to 164 atoms): 152 to 242 s each on 8 vCPUs (AMD EPYC, Intel Xeon).", "single points in HSE06, DD-PBE0, HISS, with the search for lower states, in our DFT code, 2 runs (162 to 164 atoms): 54 to 67 s each on one H100.", "HSE06 relaxation and single point, in our DFT code, 2 runs (162 to 164 atoms): 28 to 30 s each on one H100.", "r²SCAN force constants by finite differences, in our DFT code (164 atoms): 438 s on 8 vCPUs (Intel Xeon).", "the molecule H₂ in each method, in our DFT code (2 atoms): 46 s on one H200.", "single points in r²SCAN, HSE06, DD-PBE0, HISS, with the search for lower states, in our DFT code (162 atoms): 111 s on one H100.", "single points in HSE06, with the search for lower states, in our DFT code (162 atoms): 37 s on one H100."]}